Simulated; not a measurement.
{"formula": "ZnGa2S4", "space_group": "P-42m", "property": "refractive index and optical absorption", "method": {"name": "r²SCAN by independent particles, moved to HSE06's gap, without excitons, local fields, phonons or spin–orbit coupling", "program": "dft", "known_error": "In our tests on 54 crystals with direct gaps over 1.2 eV, it missed the refractive index measured below the gap by 3% on average, while Abbe numbers were about a quarter too high, and absorption near the edge was often only half the measured."}, "notes": ["The onsets share the error of HSE06's gap. In our tests on 150 semiconductors to which it gave 1 to 4 eV, HSE06 missed the measured gap by 0.3 eV on average, and was up to about 1 eV too narrow in ionic ones.", "The remaining notes are on the crystal's structure and ground state.", "A real form can lie above another if it is made at high pressure or temperature. DFT can also misrank two forms, as r²SCAN puts rutile above anatase, and hcp Co above bcc.", "The gap in r²SCAN is typically 20 to 30% too narrow, by our tests."], "caution": "The crystal's structure or ground state is in some doubt; see the notes after the results.", "values": {"refractive_index_at_long_wavelengths": 2.34, "electronic_permittivity": 5.47, "refractive_index_at_589_nm": 2.44, "refractive_index_at_589_nm_by_polarisation": {"across c": 2.43, "along c": 2.45}, "birefringence_at_long_wavelengths": 0.016, "birefringence_at_589_nm": 0.017, "abbe_number": 18, "onset_of_direct_absorption_at_1_per_μm_eV": 3.24, "onset_above_band_gap_eV": 0.07, "onset_of_direct_absorption_at_10_per_μm_eV": 4.19, "direct_absorption_at_589_nm_per_μm": 0, "efficiency_of_an_ideal_solar_cell_0.5_μm_thick_by_direct_absorption_percent": 2.5}, "structure": {"cell": {"a": 5.191, "c": 5.387}, "sites": [["Zn", "1a", 0, 0, 0], ["Ga", "2f", 0.5, 0, 0.5], ["S", "4n", 0.2621, 0.2621, 0.2453]], "relaxed_in": "r²SCAN", "starting_structure": "a calculated one from the Materials Project"}, "ground_state": {"method": "r²SCAN", "program": "dft", "energy_above_hull_meV_per_atom": 9, "magnetic_order": "none"}, "notes_on_the_results": {"notes": ["Every transition is moved up by 0.64 eV, which makes the least direct gap 3.18 eV, as in HSE06. That is also its band gap.", "The transition across r²SCAN's least direct gap, at Γ, is allowed: its Kane energy 2|p|²/m is 4.09 eV, as a mean over polarisations (6.1 across c and 0.00 along c). That is summed over the 2 transitions within about 0.03 eV of the lowest.", "Some polarisation reaches 1 per μm at 3.21 eV, and at 3.35 eV all of them do, a spread of 0.14 eV. By axis, it is first reached at 3.21 eV across c and 3.35 eV along c.", "Up to 10 eV, the mean ε₂, smoothed, has peaks of 11 at 6.5 eV, 11 at 7.1 eV and 9.1 at 8.6 eV.", "Sunlight (AM1.5G) offers 1.1 mA/cm² above the band gap of 3.18 eV, of which a film 500 nm thick on a mirror, with no reflection at its front, absorbs 0.9. With only the radiative loss of a perfect absorber with that gap, a film's efficiency would be 2.5%.", "The remaining notes are on the crystal's structure and ground state.", "The crystal lies 9 meV per atom above another structure of this formula, one from the Materials Project in space group I-4."]}, "run_times": {"this_property": ["HSE06 single point with band energies, 2 runs (7 atoms, 54 k-points): 10 s (bands at 1 k-point) and 15 s (bands at 4 k-points) on 16 vCPUs (AMD EPYC).", "r²SCAN single point with independent-particle optics, 2 runs (7 atoms, 108 k-points): 10 s (1 k-point for the optics, 14 empty bands) and 68 s (29 empty bands) on 4 vCPUs (AMD EPYC).", "Together these used 12 vCPU-minutes."]}}